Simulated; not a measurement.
{"title": "The residual resistivity of W2N (fcc metal with ordered N in half of its octahedral holes) with vacancies on sites of N, 3.1 for each 100 of all its sites, which is 9% of its N sites", "composition, at.%": {"W": 68.8, "N": 31.2}, "the perfect crystal": "W2N (fcc metal with ordered N in half of its octahedral holes), I4_1/amd (141)", "series": ["The residual resistivity of W2N (fcc metal with ordered N in half of its octahedral holes) with vacancies on sites of N", "The residual resistivity of W2N (fcc metal with ordered N in half of its octahedral holes) with defects, about 3 for each 100 of all the crystal's sites", "The residual resistivity of nitrides with vacancies on sites of N, about 3 for each 100 of all the crystal's sites"], "method": "The Kubo–Greenwood formula, summed by our own script on the levels and velocities of plane-wave PAW DFT in VASP 6.6.1, in r²SCAN, PBEsol and LDA, all on structures that PBEsol relaxed at 520 eV on 2×2×2 k-points. Each method has one self-consistent run on each cell, on 8 other inequivalent k-points, at 400 eV, with a Gaussian smearing of 0.1 eV and the PBE PAW datasets N and W. The runs have no spin, and no moments were tried. A periodic cell conducts perfectly by itself, so each one's conductivity, as a mean over directions, was summed with an added scattering rate η of 0.1 to 0.5 eV (a Lorentzian's half width), and fitted to 1/(ρ + aη) + cη. The result is the cells' mean ρ, and the extrapolation is our own. The atoms are at rest, so it leaves out phonons, as well as grain boundaries, surfaces, spin–orbit coupling and localisation beyond the cell.", "structures found by": "Three supercells of different shapes each had 128 W and 64 N sites. In each, 6 random N atoms were taken out. Each cell was shaken and relaxed on the learned potential PET-MAD, and PBEsol then relaxed its atoms and its cell. The disorder is frozen in, and wasn't annealed. We didn't calculate whether the crystal would hold so much, or would hold it in this form, so a real film may instead have other defects, clusters or a second phase.", "our tests": "We compared about 680 of our results with about 3 defects for each 100 sites, in PBEsol, with the dilute limit by another method and program, which they needn't match exactly. In hosts with ample carriers, about 530 defects with no spin gave a median of 0.99 times that limit, with four fifths between 0.78 and 1.22 times, and all between 0.3 and 2.5. Another 70 weak scatterers, whose limit is under 5 µΩ·cm, gave 0.8 to 2.3 times, and 34 that were run with spin 0.2 to 1.9. In semimetals and other hosts with few carriers, 46 gave 0.1 to 3.3 times. That leaves out the cases that we call unresolved and ten whose guests lay in another place, and no larger amount was compared. The functionals share these errors, so their spread is no bound on them.", "lab check": "This method narrowly passed its lab check on crystals. r²SCAN (or PBEsol, for three with moments) was off by a factor of 1.32 on average, where our limit for passing is 1.35, against the measured residual resistivities of 21 crystals with 2 to 26% of vacancies or solutes. It gave 0.6 to 1.3 times the measured value, but 3.5 times for one nitride whose perfect crystal is unstable. It put in the right order all ten pairs that differ only in amount, and whose measured values differ by over 20%. None had interstitials or exchanged atoms, and none was of NiAl, TiN, Ru, Mo, Rh or Ir.", "doubts": ["Some of these results are doubtful; see the notes after them."], "results": {"r²SCAN": {"the residual resistivity, in µΩ·cm": 45.4, "the same from each cell alone, µΩ·cm": [48.1, 40.1, 47.9], "the same from η of 0.2 to 0.6 eV, µΩ·cm": 49.2, "the same for the perfect crystal, which should give zero, µΩ·cm": 2.6, "states at the Fermi level, per eV and atom": 0.49, "the perfect crystal's states there": 0.56}, "PBEsol": {"the residual resistivity, in µΩ·cm": 44.4, "the same from each cell alone, µΩ·cm": [46.8, 39.1, 47.4], "the same from η of 0.2 to 0.6 eV, µΩ·cm": 48.6, "the same for the perfect crystal, which should give zero, µΩ·cm": 2.8, "states at the Fermi level, per eV and atom": 0.51, "the perfect crystal's states there": 0.6}, "LDA": {"the residual resistivity, in µΩ·cm": 44.4, "the same from each cell alone, µΩ·cm": [46.5, 39.0, 47.6], "the same from η of 0.2 to 0.6 eV, µΩ·cm": 48.5, "the same for the perfect crystal, which should give zero, µΩ·cm": 2.8, "states at the Fermi level, per eV and atom": 0.51, "the perfect crystal's states there": 0.6}}, "the methods' range, as % of their mean": 2, "the resistivity over the number of defects for each 100 of all the sites, µΩ·cm": {"r²SCAN": 15, "PBEsol": 14, "LDA": 14}, "each element's rough share of the states at the Fermi level within the atoms' spheres, in r²SCAN, %": {"W": 94, "N": 6}, "the relaxed cells, in PBEsol": {"density, g/cm³": 17.9, "the perfect crystal's density, g/cm³": 17.8, "swelling over the perfect crystal with as many sites, % by volume (unsure by 0.5 points or more)": -1.0, "the largest principal strain of any cell against the perfect crystal, at equal volumes, % (unsure by up to 2 points)": 1.3, "rms move of the atoms from their sites, Å": 0.07, "shortest and typical distance from an atom of the first element to the nearest of the second, Å": {"N–N": [2.76, 2.84], "N–W": [2.08, 2.1], "W–W": [2.66, 2.72]}}, "the first cell": {"vectors, Å": [[-6.329, -10.541, -3.973], [10.548, -6.326, -3.967], [2.111, -6.314, 11.887]], "atoms, Å": [["N", 2.11, -14.76, -4.01], ["N", 2.16, -18.96, 3.94], ["N", 2.11, -16.86, 5.95], ["N", 4.23, -16.88, 0.0], ["N", 4.22, -14.74, 1.95], ["N", 6.33, -14.77, -3.97], ["N", 6.34, -12.66, -1.97], ["N", 6.33, -16.87, 5.99], ["N", -4.21, -12.66, 0.02], ["N", 6.34, -16.89, -2.02], ["N", -2.11, -10.49, -4.02], ["N", -2.11, -8.46, -1.96], ["N", -2.11, -12.62, 5.9], ["N", -0.01, -12.65, 0.05], ["N", -0.01, -10.53, 1.92], ["N", 2.12, -10.55, -4.03], ["N", 2.08, -8.46, -1.99], ["N", 2.06, -14.73, 3.94], ["N", 2.11, -12.64, 5.9], ["N", 4.21, -12.66, 0.07], ["N", 4.2, -10.53, 1.97], ["N", 6.33, -10.58, -4.0], ["N", 6.32, -8.42, -1.99], ["N", 6.32, -14.8, 3.98], ["N", 6.34, -12.63, 5.94], ["N", 8.45, -12.68, 0.08], ["N", 8.44, -10.54, 1.95], ["N", -2.11, -10.61, 4.01], ["N", 8.45, -14.75, 1.96], ["N", -0.02, -8.44, -0.06], ["N", 0.01, -10.55, 9.97], ["N", 2.1, -10.52, 3.96], ["N", 2.1, -8.41, 5.91], ["N", 4.19, -8.44, -0.02], ["N", 4.17, -6.27, 1.97], ["N", 4.17, -12.64, 7.87], ["N", 2.1, -4.22, -1.95], ["N", 6.34, -10.52, 3.97], ["N", 6.32, -8.4, 5.86], ["N", 8.43, -8.45, 0.0], ["N", 2.1, -16.81, -2.04], ["N", 8.45, -12.66, 7.91], ["N", 6.32, -4.19, -1.94], ["N", 10.61, -10.53, 3.94], ["N", 4.22, -18.96, 1.91], ["N", -0.01, -4.22, -0.05], ["N", 0.03, -2.14, 2.0], ["N", 0.01, -8.47, 7.96], ["N", 10.57, -12.64, 6.0], ["N", 2.12, -6.31, 4.02], ["N", 2.11, -4.22, 5.9], ["N", 4.22, -4.21, -0.08], ["N", 4.23, -8.38, 7.97], ["N", -2.09, -16.86, 5.98], ["N", 0.0, -16.83, 0.03], ["N", 0.0, -14.72, 1.91], ["N", -4.19, -16.8, 7.9], ["N", 4.21, -14.75, -5.91], ["W", 2.11, -14.67, -1.91], ["W", 4.22, -14.73, -3.79], ["W", 4.23, -14.76, -0.15], ["W", 2.11, -14.76, 1.84], ["W", 2.11, -18.96, 6.06], ["W", 4.3, -18.97, 4.02], ["W", 2.12, -12.65, -3.94], ["W", 0.0, -12.64, -2.05], ["W", 4.22, -16.86, 2.11], ["W", 6.34, -16.82, 0.1], ["W", 6.33, -16.94, 3.87], ["W", 4.22, -16.88, 5.75], ["W", 6.34, -14.76, -1.86], ["W", -2.11, -8.41, 0.17], ["W", -2.1, -8.45, 3.82], ["W", 6.34, -14.76, 1.86], ["W", 4.22, -12.65, -5.98], ["W", -2.1, -12.66, 7.98], ["W", 6.33, -12.67, -4.1], ["W", 4.15, -12.65, -2.04], ["W", -4.21, -12.65, 2.13], ["W", -2.12, -12.63, -0.08], ["W", -2.1, -12.75, 3.82], ["W", 6.33, -18.97, 2.02], ["W", -2.11, -10.61, -1.92], ["W", -0.01, -10.58, -3.82], ["W", -0.01, -10.55, -0.18], ["W", -2.1, -10.54, 1.88], ["W", -2.1, -14.74, 5.91], ["W", -0.07, -14.74, 4.04], ["W", -0.01, -14.66, 7.82], ["W", -4.21, -8.39, -2.12], ["W", -0.01, -12.64, 2.16], ["W", 2.11, -12.63, -0.05], ["W", 2.1, -12.65, 3.8], ["W", 0.0, -12.64, 5.98], ["W", 2.1, -10.6, -1.91], ["W", 4.22, -10.55, -3.79], ["W", 4.21, -10.55, -0.15], ["W", 2.09, -10.53, 1.84], ["W", 2.1, -14.75, 6.06], ["W", 4.22, -14.77, 4.06], ["W", 4.22, -14.75, 7.8], ["W", -0.02, -8.45, -2.17], ["W", 4.2, -12.64, 2.17], ["W", 6.33, -12.66, 0.12], ["W", 6.33, -12.64, 3.85], ["W", 4.23, -12.66, 5.79], ["W", 6.33, -10.55, -1.89], ["W", 8.44, -10.56, -3.78], ["W", 8.46, -10.56, -0.15], ["W", 6.33, -10.53, 1.85], ["W", 6.33, -14.75, 6.07], ["W", 8.44, -14.76, 4.07], ["W", 6.33, -8.46, -4.09], ["W", 4.21, -8.45, -2.12], ["W", 8.45, -12.65, 2.17], ["W", 0.01, -6.33, 3.95], ["W", 10.55, -12.63, 3.89], ["W", 8.45, -12.65, 5.81], ["W", -2.09, -10.55, 6.12], ["W", -0.01, -10.5, 4.05], ["W", 0.0, -10.6, 7.85], ["W", 8.44, -16.93, 5.77], ["W", -0.01, -8.39, 2.05], ["W", 2.09, -8.38, 0.13], ["W", 2.08, -8.43, 3.8], ["W", 0.0, -8.44, 5.83], ["W", -2.11, -6.33, -2.02], ["W", 2.02, -12.65, 7.99], ["W", -0.01, -6.33, 0.03], ["W", 8.5, -12.67, -2.04], ["W", 2.08, -10.54, 6.08], ["W", 4.21, -10.51, 4.09], ["W", 4.22, -10.54, 7.82], ["W", 2.11, -10.53, 9.72], ["W", 4.21, -8.41, 2.08], ["W", 6.31, -8.42, 0.12], ["W", 6.31, -8.41, 3.77], ["W", 4.22, -8.4, 5.85], ["W", 2.11, -6.32, -1.9], ["W", 6.33, -12.63, 8.04], ["W", 4.19, -6.32, -0.13], ["W", 2.04, -6.33, 1.9], ["W", 6.33, -10.53, 6.07], ["W", 8.45, -10.54, 4.07], ["W", 8.45, -10.53, 7.82], ["W", 4.22, -4.22, -2.18], ["W", 8.45, -8.43, 2.1], ["W", 10.54, -8.43, 0.12], ["W", 4.21, -18.99, -0.19], ["W", 2.09, -18.95, 1.85], ["W", 6.33, -6.3, -1.86], ["W", 10.56, -12.64, 8.09], ["W", 8.45, -6.32, -0.15], ["W", 6.33, -6.31, 1.88], ["W", 10.58, -10.53, 6.05], ["W", -4.13, -14.74, 4.05], ["W", 6.35, -20.99, 3.86], ["W", 2.12, -14.76, -6.13], ["W", 0.01, -4.28, 2.06], ["W", 2.11, -4.22, 0.16], ["W", 2.1, -4.22, 3.78], ["W", 10.55, -10.53, 1.83], ["W", 10.57, -14.75, 6.08], ["W", 2.12, -8.43, 8.03], ["W", 0.01, -2.1, -0.1], ["W", 8.44, -8.44, -2.09], ["W", 2.13, -6.31, 6.13], ["W", 4.22, -6.31, 4.07], ["W", -2.11, -16.78, 3.87], ["W", 2.13, -6.31, 9.76], ["W", 4.21, -4.14, 2.04], ["W", 0.0, -14.68, -3.8], ["W", 0.0, -14.73, -0.22], ["W", -2.11, -14.77, 2.0], ["W", 4.21, -8.43, 10.07], ["W", 6.33, -8.42, 7.97], ["W", -2.11, -12.64, -3.96], ["W", -4.16, -12.64, -2.08], ["W", 0.0, -16.83, 2.13], ["W", 2.11, -16.86, 0.08], ["W", 2.11, -16.85, 3.84], ["W", 0.01, -16.84, 5.76], ["W", 4.22, -16.87, -5.86], ["W", -4.21, -10.55, -3.8], ["W", -4.2, -10.54, -0.17], ["W", 4.22, -16.87, -2.11]]}, "notes_on_the_results": {"doubts": ["In our other runs this crystal has imaginary harmonic phonons in PBEsol, though those hadn't converged with their meshes, and the perfect supercell's atoms moved little here. "]}, "run_times": ["relaxations with the learned potential PET-MAD, and not DFT, 4 runs (186 to 192 atoms): 22 to 29 s each on 4 vCPUs (Intel Xeon).", "PBEsol relaxation, in VASP, 4 runs (186 to 192 atoms): 2,331 to 2,786 s each on 32 vCPUs (AMD EPYC, Intel Xeon).", "r²SCAN single point with optical matrix elements, in VASP, 6 runs (186 to 192 atoms): 1,267 to 2,628 s each on 32 vCPUs (AMD EPYC, Intel Xeon).", "PBEsol single point with optical matrix elements, in VASP, 6 runs (186 to 192 atoms): 1,005 to 1,736 s each on 32 vCPUs (AMD EPYC, Intel Xeon).", "LDA single point with optical matrix elements, in VASP, 6 runs (186 to 192 atoms): 734 to 1,673 s each on 32 vCPUs (AMD EPYC, Intel Xeon)."]}